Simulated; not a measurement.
{"formula": "Rb2Se2", "space_group": "P-62m", "property": "dielectric response", "method": {"name": "r²SCAN perturbation theory for the field, and r²SCAN+rVV10 finite displacements for the vibrations, at 0 K", "program": "dft", "known_error": "In our tests against measurements, in r²SCAN, electronic permittivities of main-group and closed-shell compounds were typically 4% too high (65 crystals), and static ones under 20 were 4% off (85, mostly measured at room temperature)."}, "notes": ["In our tests on crystals that have gaps under 1.5 eV and no Pb or Bi, the electronic permittivity was up to 40% off.", "The indices and the reflectance, at normal incidence, hold well below the gap and above the vibrations, and the polarisability is by Clausius and Mossotti's relation. A single permittivity is a mean over directions, and the single index and the reflectance follow from the mean electronic permittivity. The principal indices are listed lowest first, and the birefringence is their spread.", "Tensors have x along a and y in the plane of a and b, and a Born tensor is that of the atom at its site's listed position, with a row for each direction of the field. An element's sites are numbered in the structure's order.", "The listed frequencies are harmonic, at Γ and transverse, with each degenerate set given once. Stability away from Γ wasn't calculated.", "The static permittivity is for a cell that keeps its shape, so it leaves out any part from a piezoelectric strain.", "The remaining notes are on the crystal's structure and ground state.", "A real form can lie above another if it is made at high pressure or temperature. DFT can also misrank two forms, as r²SCAN puts rutile above anatase, and hcp Co above bcc.", "The gap in r²SCAN+rVV10 is typically 20 to 30% too narrow, by our tests."], "caution": "Some of these results are doubtful; see the notes after them.", "structure": {"cell": {"a": 9.272, "c": 6.145}, "sites": [["Rb", "3f", 0.3134, 0, 0], ["Rb", "3g", 0.6479, 0, 0.5], ["Se", "2e", 0, 0, 0.3045], ["Se", "4h", "1/3", "2/3", 0.1969]], "relaxed_in": "r²SCAN+rVV10", "starting_structure": "a calculated one from the Materials Project"}, "values": {"static_permittivity": 5.37, "electronic_permittivity": 3.29, "ionic_permittivity": 2.08, "refractive_index": 1.81, "principal_refractive_indices": [1.715, 1.715, 1.997], "birefringence": 0.282, "reflectance_below_the_gap": 0.084, "electronic_polarisability_Å3_per_formula_unit": 15.8, "static_permittivity_tensor": [[4.64, 0, 0], [0, 4.64, 0], [0, 0, 6.82]], "electronic_permittivity_tensor": [[2.94, 0, 0], [0, 2.94, 0], [0, 0, 3.99]], "born_charges_e": [{"site": "Rb1", "mean": 1.05, "tensor": [[1.11, 0, 0], [0, 1.12, 0], [0, 0, 0.93]]}, {"site": "Rb2", "mean": 1.12, "tensor": [[1.13, 0, 0], [0, 1.11, 0], [0, 0, 1.13]]}, {"site": "Se1", "mean": -1.08, "tensor": [[-1.11, 0, 0], [0, -1.11, 0], [0, 0, -1.02]]}, {"site": "Se2", "mean": -1.09, "tensor": [[-1.12, 0.01, 0], [-0.01, -1.12, 0], [0, 0, -1.04]]}], "infrared_active_frequencies_cm-1": [56, 62, 66, 76, 79, 82, 98, 109, 112], "permittivity_that_each_adds": [0.01, 0.0, 0.0, 0.74, 0.13, 0.19, 0.02, 0.39, 0.58], "other_optical_frequencies_cm-1": [40, 51, 55, 72, 72, 73, 85, 93, 99, 99, 257, 257, 268], "highest_polar_longitudinal_frequency_cm-1": 137}, "ground_state": {"method": "r²SCAN+rVV10", "program": "dft", "energy_above_hull_meV_per_atom": 14, "magnetic_order": "none"}, "notes_on_the_results": {"notes": ["The least direct gap is only 1.50 eV in r²SCAN+rVV10, whose gaps are usually too narrow, so the electronic permittivity and the figures that grow with it may be too large. In our tests r²SCAN's ε∞ was 7% above measurement in GaAs, but 29% in Cu₂O, whose band edge has d states.", "Of the 2.08 that the ions add to the mean permittivity, 0.74 comes from the vibration at 76 cm⁻¹ (kinetic energy 63% Rb and 37% Se), 0.58 from that at 112 cm⁻¹ (54% Rb and 46% Se) and 0.39 from that at 109 cm⁻¹ (51% Rb and 49% Se). The polar vibrations' mean frequency, weighted by what each adds and taken over inverse squares, is 89 cm⁻¹.", "The lowest optical vibration's kinetic energy is 55% Rb and 45% Se, and the highest one's 100% Se.", "The remaining notes are on the crystal's structure and ground state.", "The crystal lies 14 meV per atom above another structure of this formula, one built by analogy with a form of RbTe, in space group Pbam."]}, "run_times": {"this_property": ["r²SCAN+rVV10 finite-difference Γ-point phonons with their ground state (12 atoms, 80 k-points): 70 s on 16 vCPUs (AMD EPYC).", "r²SCAN DFPT permittivity and Born charges with their ground state (12 atoms, 80 k-points, further k-points of its own for the field's response): 41 s on 16 vCPUs (AMD EPYC).", "Together these used 30 vCPU-minutes."]}}